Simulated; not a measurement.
{"formula": "YScH2Cl4", "space_group": "P-6m2", "property": "Bader charges", "method": {"name": "r²SCAN+rVV10, with Bader's analysis of the density", "program": "our DFT code", "known_error": "In our tests on over 100 crystals, our DFT code's and VASP's mean charges of an element differed by 0.01 e in the median, and by about 0.3 e at most, in perchlorates, where our DFT code's match a calculation with all the electrons."}, "notes": ["Sites are numbered by element in the order of the structure's list, and are given only where an element's atoms differ by 0.05 e or more.", "A Bader charge is not an oxidation state: in a salt it's usually smaller, and in an alloy it also counts how the atoms share the space.", "Our own script averages the atoms' charges, and gives any maximum of the density on a bond between two like atoms of a non-metal or metalloid to those atoms.", "The remaining notes are on the crystal's structure and ground state.", "The gap of a halide in r²SCAN+rVV10 is typically 25 to 35% too narrow, by our tests."], "values": {"mean_charges_e": {"Y": 2.03, "Sc": 1.93, "H": -0.59, "Cl": -0.7}, "charges_of_unlike_sites_e": {"H1": -0.62, "H2": -0.57}, "mean_basin_volumes_Å3": {"Y": 12.7, "Sc": 9.8, "H": 6.6, "Cl": 27.4}}, "structure": {"cell": {"a": 3.602, "c": 12.923}, "sites": [["Y", "1a", 0, 0, 0], ["Sc", "1b", 0, 0, 0.5], ["H", "1c", "1/3", "2/3", 0], ["H", "1f", "2/3", "1/3", 0.5], ["Cl", "2h", "1/3", "2/3", 0.3715], ["Cl", "2i", "2/3", "1/3", 0.1387]], "relaxed_in": "r²SCAN+rVV10", "starting_structure": "a calculated one from the Open Quantum Materials Database"}, "ground_state": {"method": "r²SCAN+rVV10", "program": "our DFT code", "energy_above_hull_meV_per_atom": 23, "magnetic_order": "none"}, "run_times": {"this_property": ["Our DFT code, r²SCAN+rVV10 single point with Bader charges (8 atoms, 300 k-points): 18 s on 4 vCPUs (Intel Xeon)."]}}